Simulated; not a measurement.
{"formula": "Tl3TbTm2Se6", "space_group": "C2/m", "property": "relaxed structure and formation energy", "method": {"name": "r²SCAN+rVV10", "program": "our DFT code"}, "notes": ["A learned potential took the relaxation's first steps, and DFT finished it. No distortion of lower symmetry was looked for, except any that an order of spins or orbitals brings, so the crystal may be unstable against one.", "The values with spin–orbit coupling rest on a further run, with no atom moved. All the others leave it out. In our tests on six compounds, our DFT code and VASP differed by 0.01 eV per atom on average in the coupling's effect on the formation energy.", "The hull is built from a list of measured and predicted phases of these elements, in the same method. Most of those were relaxed by a learned potential and then loosely by DFT, which in a few left the potential's cell as it was.", "A label such as Tl1 counts that element's sites, in the structure's order.", "Our list of phases has no other structure of this formula, so none was compared.", "Tb and Tm are calculated as trivalent, with their 4f electrons held in the core, so those moments and levels are left out. Their PAW files are pslibrary's, regenerated with an added f projector that was set by agreement with VASP.", "Holding 4f in the core leaves false steps in formation energy from one lanthanide to the next. The energy above the hull mostly cancels these steps. A frozen 4f shell overstates the lanthanides' contraction. In our r²SCAN tests against measured cells, insulators' volumes were typically 2% too large with Pr or Nd and 1 to 2% too small with Dy to Tm, against 0.5% too large with Y, La or Lu. Tm's empty 4f level may really lie below the conduction band, and narrow the gap.", "The gap in r²SCAN+rVV10 is typically 20 to 30% too narrow, by our tests.", "With spin–orbit coupling a gap in r²SCAN+rVV10 is usually too narrow, so it needn't be nearer the real one than the gap without.", "Its values with spin–orbit coupling are our DFT code's without it, plus the changes that VASP finds in r²SCAN, since our DFT code can't add it with our PAW files that hold 4f electrons in the core."], "values": {"formation_energy_eV_per_atom": -1.601, "energy_above_hull_meV_per_atom": 0, "band_gap_eV": 1.39, "gap_is_direct": false, "least_direct_gap_eV": 1.84, "density_g_per_cm3": 7.83, "volume_Å3_per_atom": 28.0, "magnetic_order_without_4f_moments": "none", "formation_energy_with_spin_orbit_eV_per_atom": -1.567, "band_gap_with_spin_orbit_eV": 1.27, "least_direct_gap_with_spin_orbit_eV": 1.61, "dimensions_of_bonding": 3, "is_polar": false, "nearest_neighbours_Å": {"Tm–Se": 2.82, "Tb–Se": 2.86, "Tl–Se": 3.27}, "neighbours": {"Tl1": "6 Se (2 at 3.27 and 4 at 3.29 Å) [TlSe₆ octahedron, angles 77 to 103°]", "Tl2": "6 Se (2 at 3.27, 2 at 3.29 and 2 at 3.30 Å) [TlSe₆ octahedron, angles 77 to 104°]", "Tb": "6 Se (2 at 2.86 and 4 at 2.87 Å) [TbSe₆ octahedron]", "Tm": "6 Se (2 at 2.82 and 4 at 2.83 Å) [TmSe₆ octahedron]", "Se1": "2 Tm at 2.82 Å, 1 Tb at 2.86 Å and 3 Tl (1 at 3.27 and 2 at 3.29 Å)", "Se2": "2 Tm at 2.83 Å, 1 Tb at 2.87 Å and 3 Tl (1 at 3.27, 1 at 3.29 and 1 at 3.30 Å)"}, "lowest_mixture_of_other_formulas": [{"formula": "TlTmSe2", "space_group": "R-3m", "share_of_atoms": 0.667, "formation_energy_eV_per_atom": -1.597, "structure_is_from": "the Materials Project"}, {"formula": "TlTbSe2", "space_group": "R-3m", "share_of_atoms": 0.333, "formation_energy_eV_per_atom": -1.609, "structure_is_from": "the Materials Project"}], "energy_above_that_mixture_meV_per_atom": 0}, "structure": {"cell": {"a": 7.099, "b": 12.296, "c": 8.054, "beta": 107.09}, "sites": [["Tl", "2a", 0, 0, 0], ["Tl", "4g", 0, 0.3347, 0], ["Tb", "2d", 0, 0.5, 0.5], ["Tm", "4h", 0, 0.1668, 0.5], ["Se", "4i", 0.2298, 0, 0.7032], ["Se", "8j", 0.2373, 0.331, 0.7045]], "relaxed_in": "r²SCAN+rVV10", "before_relaxation": {"source": "a calculated one from the Alexandria database", "space_group": "C2/m", "cell": {"a": 7.203, "b": 12.475, "c": 8.14, "beta": 107.15}, "sites": [["Tl", "2a", 0, 0, 0], ["Tl", "4g", 0, 0.3342, 0], ["Tb", "2d", 0, 0.5, 0.5], ["Tm", "4h", 0, 0.1667, 0.5], ["Se", "4i", 0.2297, 0, 0.7019], ["Se", "8j", 0.2364, 0.3312, 0.7029]]}}, "notes_on_the_results": {"notes": ["Through its 6 Se, each Tl shares edges with 6 Tl, 2 Tb and 4 Tm, and corners with 2 Tb and 4 Tm. Through its 6 Se, Tb shares edges with 6 Tl and 6 Tm, and corners with 6 Tl. Through its 6 Se, Tm shares edges with 6 Tl, 3 Tb and 3 Tm, and corners with 6 Tl.", "The formation energy is relative to hcp Tl, hcp Tb (taken without spin, though weak 5d moments would lower that metal by about 20 meV per atom in r²SCAN with 4f frozen), hcp Tm (taken without spin, though weak 5d moments would lower that metal by about 25 meV per atom in r²SCAN with 4f frozen) and trigonal Se.", "No moments survive from a start with parallel spins.", "The band gap is indirect, from the zone-boundary point k = (0, 0, 0.5) to a point near k = (0.11, 1, −0.04). The least direct gap lies at the zone-boundary point k = (0, 0, 0.5). Here k is in the reciprocal axes of the conventional cell.", "In VASP's r²SCAN, the gap with spin–orbit coupling is 1.32 eV, against 1.44 eV without it. Its band edges weren't searched for again with spin–orbit coupling, so its gap with that may be too wide."], "on_the_method": {"known_error": "On compounds with a large volume per atom in our tests, it missed measured formation enthalpies by 0.06 eV per atom and volumes by 1.7% on average. Its competing phases and elements may have used any of our builds. Put on one zero, their energies agreed within 0.13 meV per atom in nine of ten, but about one magnetic run in fifty ended in another state."}}, "run_times": {"relaxation_and_ground_state": ["The learned potential PET-OMat, first guess at the structure, which DFT may not use (12 atoms): 10 s on 4 vCPUs (Intel Xeon).", "Our DFT code, r²SCAN+rVV10 single point (12 atoms, 30 k-points, spin-polarised): 52 s on 4 vCPUs (Intel Xeon).", "Our DFT code, r²SCAN+rVV10 relaxation, 2 runs (12 atoms): 11 s (30 k-points, 5 steps) and 13 s (108 k-points, 3 steps) on 16 vCPUs (Intel Xeon).", "Our DFT code, r²SCAN+rVV10 single point with band energies, 3 runs (12 atoms, 30 k-points): from 13 s (bands at 77 k-points) to 17 s (bands at 55 k-points) on 16 vCPUs (Intel Xeon), summing to 43 s."]}}